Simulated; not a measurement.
{"formula": "YRuO4", "space_group": "P2_1/c", "property": "surface energy and band edges", "of": {"face": "(1 0 0)", "termination": "O, with RuO at 0.76 Å beneath it as cut"}, "method": {"name": "r²SCAN on a slab, with HSE06 for the band edges that are marked so", "program": "dft"}, "notes": ["The cut breaks 10.2 Ru–O (1.91 Å) bonds per nm², for the two new faces together.", "The slab is bare and stoichiometric. A learned potential (PET-OMat) chose its cut and starting positions, from which r²SCAN relaxed it, with its middle held.", "The remaining notes are on the crystal's structure and ground state.", "r²SCAN can choose the wrong magnetic order, or give one to a crystal that really has none."], "caution": "Some of these results are doubtful; see the notes after them.", "values": {"surface_energy_J_per_m2": null, "ionisation_energy_eV": null, "electron_affinity_eV": null}, "structure": {"cell": {"a": 7.444, "b": 5.297, "c": 7.377, "beta": 99.27}, "sites": [["Y", "4e", 0.1546, 0.218, 0.3945], ["Ru", "4e", 0.3365, 0.7286, 0.1975], ["O", "4e", 0.1113, 0.5184, 0.1746], ["O", "4e", 0.1833, 0.0046, 0.1221], ["O", "4e", 0.3309, 0.6351, 0.9436], ["O", "4e", 0.4373, 0.0997, 0.8017]], "relaxed_in": "r²SCAN", "starting_structure": "a calculated one from the Alexandria database", "slab": {"atoms": 96, "thickness_A": 29.4, "surface_cell": {"a": 5.3, "b": 7.38, "gamma": 90.0}}}, "ground_state": {"method": "r²SCAN", "program": "dft", "energy_above_hull_meV_per_atom": 0, "magnetic_order": "antiferromagnetic"}, "notes_on_the_results": {"notes": ["The slab, or the cell that it's set against, may not have kept the crystal's state of spins and orbitals, since the slab has under a quarter of that cell's gap. So its figures are unreliable, and none is given as a value.", "The remaining notes are on the crystal's structure and ground state.", "Without a U, the gap in r²SCAN of a compound with moments on an open d shell can be several times too narrow.", "The ground state leaves out spin–orbit coupling, which is strong on Ru, and can change or remove the moments, and with them the order and any gap."], "on_the_method": {"known_error": "None applies, since it gives no value."}}, "run_times": {"this_property": ["The learned potential PET-OMat, first guess at the structure, which DFT may not use (48 atoms): 14 s on 4 vCPUs (AMD EPYC).", "The learned potential PET-OMat, screening and relaxations of candidate slabs, 4 runs: from 2.8 min (at most 96 atoms, 1 face) to 22 min (at most 200 atoms, 10 faces) on 16 vCPUs (AMD EPYC), summing to 36 min.", "r²SCAN relaxation in a fixed cell, 14 runs (spin-polarised, cell with vacuum): from 1.8 min (48 atoms, 15 k-points, 12 steps) to 8.5 min (96 atoms, 35 k-points, 8 steps) on 16 vCPUs (AMD EPYC), summing to 69 min.", "r²SCAN single point, 21 runs (spin-polarised): from 25 s (48 atoms, 60 k-points) to 13 min (96 atoms, 88 k-points, cell with vacuum) on 16 vCPUs (AMD EPYC), summing to 65 min.", "HSE06 single point with band energies (48 atoms, 12 k-points, bands at 1 k-point, spin-polarised): 53 s on 32 vCPUs (AMD EPYC).", "r²SCAN single point with band energies, 6 runs (spin-polarised): from 11 s (48 atoms, 12 k-points, bands at 1 k-point) to 9.8 min (144 atoms, 12 k-points, bands at 18 k-points, cell with vacuum) on 16 vCPUs (AMD EPYC), summing to 33 min.", "HSE06 single point, 6 runs (spin-polarised, cell with vacuum): from 6.5 min (48 atoms, 12 k-points) to 30 min (96 atoms, 8 k-points) on 16 vCPUs (AMD EPYC), summing to 97 min.", "Together these used 81 vCPU-hours.", "These runs were for 6 cuts of its faces together."]}}